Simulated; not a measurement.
{"formula": "MoMn2", "space_group": "Fd-3m", "property": "optical response and colour of a metal", "method": {"name": "r²SCAN", "program": "dft", "known_error": "In our tests on 21 metals, its reflectance near 633 nm missed the measured one by 4 percentage points in the median, but by 19 to 28 in copper, TiN and AuAl₂, and in an earlier test by 38 in VN."}, "notes": ["The spectrum is that of independent particles, without local fields or spin–orbit coupling. The free electrons' damping isn't calculated, but taken as 0.1 eV. The transitions between bands are smeared by 0.1 eV, and their lifetimes, which would smooth peaks and dips, are left out.", "A reflectance is a flat surface's at normal incidence, and the colour is that of its mirror reflection in daylight. They and ε are means over polarisations. The film is free-standing and has that mean ε, and the sunlight is AM1.5G. The sphere is far smaller than the wavelength, and a value for a range is a mean over photon energy.", "These are the figures of the magnetic order that is given, and can change much with that order. The plasma energy and colour can be far off if the moments are false. Its magnetic order, with its orbitals, has less symmetry than the structure, and so adds to any difference between polarisations. Domains, or warmth, would average that part out.", "The lowest plasmon is taken as the first energy at which ε₁ rises through zero with an ε₂ under 2, or under 5 if that zero is sharp. The strongest peak of energy loss can lie far higher. Over 8 eV ε₁ often grazes zero, so the plasmon can be many eV wide, and another zero could have counted. Its energy hasn't been tested against measurement.", "The remaining notes are on the crystal's structure and ground state.", "r²SCAN can give a metal moments that are too large, or that the real one lacks, and can choose the wrong order."], "caution": "The crystal's structure or ground state is in some doubt; see the notes after the results.", "values": {"unscreened_plasma_energy_of_free_electrons_eV": 2.24, "polarisation_of_plasmon_and_onset": "in the direction in which the crystal conducts best", "lowest_plasmon_eV": 9.65, "interband_onset_eV": null, "reflectance_percent": {"450 nm": 58, "550 nm": 58, "633 nm": 59, "650 nm": 59}, "permittivity_at_633_nm": {"ε1": 5.8, "ε2": 32}, "interband_ε2": {"0.5 eV": 77, "0.75 eV": 51, "1 eV": 45, "1.25 eV": 44, "1.5 eV": 41, "2 eV": 32, "3 eV": 25, "5 eV": 11}, "colour_CIELAB": {"L*": 81, "a*": 0, "b*": 0, "C*": 0}, "sunlight_absorbed_by_an_opaque_piece_percent": 39, "daylight_through_a_10_nm_film_percent": 14, "width_of_hyperbolic_range_eV": null, "absorption_of_a_small_sphere_in_water_um2_per_um3": {"400 to 700 nm": 8.9, "700 to 1350 nm": 3.1}, "mean_interband_ε2_from_800_to_2500_nm": 49}, "structure": {"origin_choice": 2, "cell": {"a": 6.901}, "sites": [["Mo", "8a", 0.125, 0.125, 0.125], ["Mn", "16d", 0.5, 0.5, 0.5]], "relaxed_in": "r²SCAN", "starting_structure": "a calculated one from the Open Quantum Materials Database"}, "ground_state": {"method": "r²SCAN", "program": "dft", "energy_above_hull_meV_per_atom": 128, "magnetic_order": "antiferromagnetic"}, "notes_on_the_results": {"notes": ["The free electrons' plasma energy is 2.24 eV (2.3 at 30° from c, 2.3 at 30° from b and 2.0 along a). The plasmon is given for light polarised in the direction in which the crystal conducts best. That polarisation's ε₁ first rises through zero at 0.18 eV, but with an ε₂ of 147 that is too damped to count as a plasmon. The lowest zero that is sharp, or has little loss, is the plasmon at 9.65 eV.", "For light polarised in the direction in which the crystal conducts best, the ε₂ of the transitions between bands is already over 1 at 0.3 eV, the lowest energy that is looked at, so no onset is given. A clear window, in which it stays under 1 just above the plasmon, is looked for only where the plasmon lies under 5 eV.", "At 633 nm, depending on the polarisation, the reflectance runs from 58 to 61%, a contrast of 3 points.", "The absorption of a small sphere of it in water has no strong, clear peak between 0.5 and 5 eV, but rises to 45 μm² per μm³ by 5 eV. The sphere's plasmon needs ε₁ near −3.5 and a small ε₂.", "From 2.27 eV to 2.86 eV, ε₁ is negative for one polarisation and positive for another. But to count as hyperbolic it has to be larger in size than ε₂ in both, and no such range is 0.05 eV wide. Within that stretch it comes nearest at 2.48 eV, where ε is −1.2 + 27i along a and 4.1 + 29i along b.", "The order of its spins splits polarisations that the structure makes alike, so its contrast between polarisations and any hyperbolic range may owe something to that order, and aren't given as values.", "The remaining notes are on the crystal's structure and ground state.", "Another structure of this formula, one built by analogy with a form of MoFe₂, in space group P6_3/mmc, lies 29 meV per atom below the crystal.", "In its magnetic order, a distortion strains the crystal by up to 0.5% and shifts atoms by up to 0.06 Å, which is averaged out in the structure that is given."]}, "run_times": {"this_property": ["r²SCAN single point with independent-particle optics (12 atoms, 490 k-points, 245-point k-mesh for the optics, 202 bands, k·p interpolation between the k-points, spin-polarised): 1.7 min on 16 vCPUs (AMD EPYC)."]}}